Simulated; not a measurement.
{"material": "amorphous Ti₀.₉La₀.₁O₁.₉₅ on 4H-SiC", "family": "amorphous insulators on GaN and silicon carbide", "design": {"channel": "4H-SiC", "host": "Ti", "guest": "La", "share": 0.1, "nitrogen": 0}, "what": "one periodic stack of amorphous Ti₀.₉La₀.₁O₁.₉₅ and 4H-SiC(0001), with two interfaces", "formula": "La4Ti31C120H24O80Si120", "method": "Quenched from the melt with the learned potential PET-MAD, and partly relaxed in r²SCAN with the channel's inner planes held. The barriers use this stack's line-up, HSE06 edges for the channel, and dielectric-dependent PBE0 edges for the vibrating glass. The channel is two mirrored halves, whose backs are capped with hydrogen and face each other across a gap.", "check_against_measurements": {"summary": "Barriers for holes were compared with 18 photoemission values from three groups, mostly of simple oxides on GaN. A change of insulator within one group's values was 0.63 eV off, against 1.03 eV for predicting no change, but among the metal oxides alone it was hardly better than predicting no change. Barriers for electrons failed the same check (1.6 eV off, no better than no change), and oxynitrides, the interface's own dipole and the other properties are unchecked.", "properties": {"barrier for holes": {"bar": "missed, with an error in a change of 0.63 eV, where 0.5 was allowed and predicting no change gives 1.03", "least_change_taken_as_resolved": "0.65 eV"}}, "failed": {"barrier for electrons": "an error in a change of 1.63 eV, against a bar of 0.50 and 1.60 for predicting no change"}}, "known_limit": "Against 12 measured cases on GaN and SiC, ten of this method's conduction edges were within about 0.8 eV, as often high as low. MgO's was about 3 eV too low, and that of an oxide of Al and Ti 1.5 eV too high. So a change in the barrier for electrons between insulators was no better than predicting none.", "caveats": ["By our own rule, a cell is partly crystallised if its cations' strongest Bragg peak is over half a perfect crystal's. Glassy ones have 0.15 to 0.4 of it, and some lie between.", "The hybrid's gaps of these glasses can miss those of real films by about 2 eV either way. Silica's is 9.9 eV against a measured 8.9 (Afanas'ev and Stesmans, 2000), and MgO's barriers on GaN are 2.3 eV for holes and 0.1 for electrons, against a measured 1.2 and 2.8 (Supardan and colleagues, 2019)."], "quench_ps": 13.8, "partly_crystallised": false, "strongest_bragg_peak_of_the_cations": 0.247, "barriers_ev": {"electrons": -0.332, "holes": 1.944}, "r2scan_gap_at_one_k_point_ev": 1.733, "largest_force_left_ev_angstrom": 0.414, "structure_from_learned_potential": {"lattice_angstrom": [[9.228, 5.328, 0.0], [-9.228, 5.328, 0.0], [0.0, 0.0, 44.532]], "sites_fractional": [["Si", 0.9968, 0.5033, 0.6151], ["Si", 0.1649, 0.8375, 0.6159], ["Si", 0.9924, 0.9994, 0.6166], ["Si", 0.1649, 0.3406, 0.6166], ["Si", 0.3289, 0.667, 0.6152], ["Si", 0.3319, 0.1691, 0.6156], ["Si", 0.4975, 0.5013, 0.6149], ["Si", 0.6631, 0.836, 0.6154], ["Si", 0.4963, 1.0, 0.6145], ["Si", 0.6656, 0.334, 0.6157], ["Si", 0.8326, 0.6699, 0.616], ["Si", 0.8282, 0.1687, 0.6159], ["C", 0.1635, 0.6699, 0.6014], ["C", 0.3307, 0.0019, 0.6011], ["C", 0.163, 0.169, 0.6035], ["C", 0.332, 0.5022, 0.6008], ["C", 0.4966, 0.8334, 0.6013], ["C", 0.4987, 0.3344, 0.6016], ["C", 0.6657, 0.6693, 0.6018], ["C", 0.8298, 0.0026, 0.6013], ["C", 0.6625, 0.167, 0.6008], ["C", 0.8306, 0.5026, 0.6014], ["C", 0.9986, 0.8362, 0.6015], ["C", 0.9966, 0.3357, 0.6017], ["Si", 0.1659, 0.6672, 0.559], ["Si", 0.3327, 0.0002, 0.5589], ["Si", 0.1657, 0.167, 0.5598], ["Si", 0.3329, 0.5003, 0.5588], ["Si", 0.4996, 0.8332, 0.5589], ["Si", 0.4998, 0.3332, 0.5591], ["Si", 0.6667, 0.6673, 0.5592], ["Si", 0.8328, 0.0006, 0.5591], ["Si", 0.666, 0.1667, 0.5588], ["Si", 0.8329, 0.5005, 0.559], ["Si", 0.9998, 0.8338, 0.5592], ["Si", 0.9994, 0.3337, 0.5592], ["C", 0.1667, 0.5, 0.5448], ["C", 0.3333, 0.8333, 0.5448], ["C", 0.1667, 1.0, 0.5448], ["C", 0.3333, 0.3333, 0.5448], ["C", 0.5, 0.6667, 0.5448], ["C", 0.5, 0.1667, 0.5448], ["C", 0.6667, 0.5, 0.5448], ["C", 0.8333, 0.8333, 0.5448], ["C", 0.6667, 1.0, 0.5448], ["C", 0.8333, 0.3333, 0.5448], ["C", 0.0, 0.6667, 0.5448], ["C", 0.0, 0.1667, 0.5448], ["Si", 0.1667, 0.5, 0.5023], ["Si", 0.3333, 0.8333, 0.5023], ["Si", 0.1667, 1.0, 0.5023], ["Si", 0.3333, 0.3333, 0.5023], ["Si", 0.5, 0.6667, 0.5023], ["Si", 0.5, 0.1667, 0.5023], ["Si", 0.6667, 0.5, 0.5023], ["Si", 0.8333, 0.8333, 0.5023], ["Si", 0.6667, 1.0, 0.5023], ["Si", 0.8333, 0.3333, 0.5023], ["Si", 0.0, 0.6667, 0.5023], ["Si", 0.0, 0.1667, 0.5023], ["C", 0.1667, 0.6667, 0.4881], ["C", 0.3333, 0.0, 0.4881], ["C", 0.1667, 0.1667, 0.4881], ["C", 0.3333, 0.5, 0.4881], ["C", 0.5, 0.8333, 0.4881], ["C", 0.5, 0.3333, 0.4881], ["C", 0.6667, 0.6667, 0.4881], ["C", 0.8333, 0.0, 0.4881], ["C", 0.6667, 0.1667, 0.4881], ["C", 0.8333, 0.5, 0.4881], ["C", 0.0, 0.8333, 0.4881], ["C", 0.0, 0.3333, 0.4881], ["Si", 0.1667, 0.6667, 0.4457], ["Si", 0.3333, 0.0, 0.4457], ["Si", 0.1667, 0.1667, 0.4457], ["Si", 0.3333, 0.5, 0.4457], ["Si", 0.5, 0.8333, 0.4457], ["Si", 0.5, 0.3333, 0.4457], ["Si", 0.6667, 0.6667, 0.4457], ["Si", 0.8333, 0.0, 0.4457], ["Si", 0.6667, 0.1667, 0.4457], ["Si", 0.8333, 0.5, 0.4457], ["Si", 0.0, 0.8333, 0.4457], ["Si", 0.0, 0.3333, 0.4457], ["C", 1.0, 0.5, 0.4317], ["C", 0.1667, 0.8333, 0.4317], ["C", 0.0, 0.0, 0.4317], ["C", 0.1667, 0.3333, 0.4317], ["C", 0.3333, 0.6667, 0.4317], ["C", 0.3333, 0.1667, 0.4317], ["C", 0.5, 0.5, 0.4317], ["C", 0.6667, 0.8333, 0.4317], ["C", 0.5, 1.0, 0.4317], ["C", 0.6667, 0.3333, 0.4317], ["C", 0.8333, 0.6667, 0.4317], ["C", 0.8333, 0.1667, 0.4317], ["Si", 1.0, 0.5, 0.3892], ["Si", 0.1667, 0.8333, 0.3892], ["Si", 0.0, 0.0, 0.3892], ["Si", 0.1667, 0.3333, 0.3892], ["Si", 0.3333, 0.6667, 0.3892], ["Si", 0.3333, 0.1667, 0.3892], ["Si", 0.5, 0.5, 0.3892], ["Si", 0.6667, 0.8333, 0.3892], ["Si", 0.5, 1.0, 0.3892], ["Si", 0.6667, 0.3333, 0.3892], ["Si", 0.8333, 0.6667, 0.3892], ["Si", 0.8333, 0.1667, 0.3892], ["C", 0.1667, 0.6667, 0.3751], ["C", 0.3333, 0.0, 0.3751], ["C", 0.1667, 0.1667, 0.3751], ["C", 0.3333, 0.5, 0.3751], ["C", 0.5, 0.8333, 0.3751], ["C", 0.5, 0.3333, 0.3751], ["C", 0.6667, 0.6667, 0.3751], ["C", 0.8333, 0.0, 0.3751], ["C", 0.6667, 0.1667, 0.3751], ["C", 0.8333, 0.5, 0.3751], ["C", 0.0, 0.8333, 0.3751], ["C", 0.0, 0.3333, 0.3751], ["H", 0.1667, 0.6667, 0.351], ["H", 0.3333, 0.0, 0.351], ["H", 0.1667, 0.1667, 0.351], ["H", 0.3333, 0.5, 0.351], ["H", 0.5, 0.8333, 0.351], ["H", 0.5, 0.3333, 0.351], ["H", 0.6667, 0.6667, 0.351], ["H", 0.8333, 0.0, 0.351], ["H", 0.6667, 0.1667, 0.351], ["H", 0.8333, 0.5, 0.351], ["H", 0.0, 0.8333, 0.351], ["H", 0.0, 0.3333, 0.351], ["Si", 0.002, 0.5056, 0.0011], ["Si", 0.1738, 0.8392, 0.9997], ["Si", 0.0024, 0.0048, 0.9989], ["Si", 0.1643, 0.3356, 0.0013], ["Si", 0.3344, 0.6681, 0.9998], ["Si", 0.3357, 0.1691, 0.0011], ["Si", 0.4935, 0.4972, 0.999], ["Si", 0.6662, 0.8315, 0.9984], ["Si", 0.5046, 0.0051, 0.0009], ["Si", 0.6686, 0.3358, 0.0012], ["Si", 0.8342, 0.6681, 0.9986], ["Si", 0.8353, 0.1686, 0.0001], ["C", 0.1698, 0.6713, 0.0143], ["C", 0.3368, 0.0031, 0.0148], ["C", 0.1689, 0.1701, 0.0142], ["C", 0.3317, 0.502, 0.0146], ["C", 0.5011, 0.835, 0.0133], ["C", 0.5015, 0.3355, 0.0141], ["C", 0.6646, 0.6647, 0.013], ["C", 0.8328, 0.0002, 0.0133], ["C", 0.67, 0.1694, 0.0148], ["C", 0.8343, 0.5025, 0.0142], ["C", 0.0036, 0.8364, 0.013], ["C", 0.9985, 0.3357, 0.0146], ["Si", 0.1674, 0.6677, 0.0566], ["Si", 0.3335, 0.0002, 0.0568], ["Si", 0.167, 0.167, 0.0565], ["Si", 0.3333, 0.5007, 0.0566], ["Si", 0.5003, 0.8334, 0.0561], ["Si", 0.5003, 0.3341, 0.0565], ["Si", 0.6662, 0.6663, 0.0557], ["Si", 0.8329, 0.9996, 0.056], ["Si", 0.6675, 0.167, 0.0569], ["Si", 0.8334, 0.5006, 0.0565], ["Si", 0.0007, 0.8339, 0.0558], ["Si", 0.9994, 0.3336, 0.0568], ["C", 0.1667, 0.5, 0.0706], ["C", 0.3333, 0.8333, 0.0706], ["C", 0.1667, 1.0, 0.0706], ["C", 0.3333, 0.3333, 0.0706], ["C", 0.5, 0.6667, 0.0706], ["C", 0.5, 0.1667, 0.0706], ["C", 0.6667, 0.5, 0.0706], ["C", 0.8333, 0.8333, 0.0706], ["C", 0.6667, 1.0, 0.0706], ["C", 0.8333, 0.3333, 0.0706], ["C", 0.0, 0.6667, 0.0706], ["C", 0.0, 0.1667, 0.0706], ["Si", 0.1667, 0.5, 0.1131], ["Si", 0.3333, 0.8333, 0.1131], ["Si", 0.1667, 1.0, 0.1131], ["Si", 0.3333, 0.3333, 0.1131], ["Si", 0.5, 0.6667, 0.1131], ["Si", 0.5, 0.1667, 0.1131], ["Si", 0.6667, 0.5, 0.1131], ["Si", 0.8333, 0.8333, 0.1131], ["Si", 0.6667, 1.0, 0.1131], ["Si", 0.8333, 0.3333, 0.1131], ["Si", 0.0, 0.6667, 0.1131], ["Si", 0.0, 0.1667, 0.1131], ["C", 0.1667, 0.6667, 0.1272], ["C", 0.3333, 0.0, 0.1272], ["C", 0.1667, 0.1667, 0.1272], ["C", 0.3333, 0.5, 0.1272], ["C", 0.5, 0.8333, 0.1272], ["C", 0.5, 0.3333, 0.1272], ["C", 0.6667, 0.6667, 0.1272], ["C", 0.8333, 0.0, 0.1272], ["C", 0.6667, 0.1667, 0.1272], ["C", 0.8333, 0.5, 0.1272], ["C", 0.0, 0.8333, 0.1272], ["C", 0.0, 0.3333, 0.1272], ["Si", 0.1667, 0.6667, 0.1696], ["Si", 0.3333, 0.0, 0.1696], ["Si", 0.1667, 0.1667, 0.1696], ["Si", 0.3333, 0.5, 0.1696], ["Si", 0.5, 0.8333, 0.1696], ["Si", 0.5, 0.3333, 0.1696], ["Si", 0.6667, 0.6667, 0.1696], ["Si", 0.8333, 0.0, 0.1696], ["Si", 0.6667, 0.1667, 0.1696], ["Si", 0.8333, 0.5, 0.1696], ["Si", 0.0, 0.8333, 0.1696], ["Si", 0.0, 0.3333, 0.1696], ["C", 1.0, 0.5, 0.1836], ["C", 0.1667, 0.8333, 0.1836], ["C", 0.0, 0.0, 0.1836], ["C", 0.1667, 0.3333, 0.1836], ["C", 0.3333, 0.6667, 0.1836], ["C", 0.3333, 0.1667, 0.1836], ["C", 0.5, 0.5, 0.1836], ["C", 0.6667, 0.8333, 0.1836], ["C", 0.5, 1.0, 0.1836], ["C", 0.6667, 0.3333, 0.1836], ["C", 0.8333, 0.6667, 0.1836], ["C", 0.8333, 0.1667, 0.1836], ["Si", 1.0, 0.5, 0.2262], ["Si", 0.1667, 0.8333, 0.2262], ["Si", 0.0, 0.0, 0.2262], ["Si", 0.1667, 0.3333, 0.2262], ["Si", 0.3333, 0.6667, 0.2262], ["Si", 0.3333, 0.1667, 0.2262], ["Si", 0.5, 0.5, 0.2262], ["Si", 0.6667, 0.8333, 0.2262], ["Si", 0.5, 1.0, 0.2262], ["Si", 0.6667, 0.3333, 0.2262], ["Si", 0.8333, 0.6667, 0.2262], ["Si", 0.8333, 0.1667, 0.2262], ["C", 0.1667, 0.6667, 0.2403], ["C", 0.3333, 0.0, 0.2403], ["C", 0.1667, 0.1667, 0.2403], ["C", 0.3333, 0.5, 0.2403], ["C", 0.5, 0.8333, 0.2403], ["C", 0.5, 0.3333, 0.2403], ["C", 0.6667, 0.6667, 0.2403], ["C", 0.8333, 0.0, 0.2403], ["C", 0.6667, 0.1667, 0.2403], ["C", 0.8333, 0.5, 0.2403], ["C", 0.0, 0.8333, 0.2403], ["C", 0.0, 0.3333, 0.2403], ["H", 0.1667, 0.6667, 0.2644], ["H", 0.3333, 0.0, 0.2644], ["H", 0.1667, 0.1667, 0.2644], ["H", 0.3333, 0.5, 0.2644], ["H", 0.5, 0.8333, 0.2644], ["H", 0.5, 0.3333, 0.2644], ["H", 0.6667, 0.6667, 0.2644], ["H", 0.8333, 0.0, 0.2644], ["H", 0.6667, 0.1667, 0.2644], ["H", 0.8333, 0.5, 0.2644], ["H", 0.0, 0.8333, 0.2644], ["H", 0.0, 0.3333, 0.2644], ["O", 0.8854, 0.879, 0.8184], ["O", 0.7368, 0.1814, 0.705], ["Ti", 0.9192, 0.181, 0.7167], ["O", 0.8395, 0.6692, 0.9627], ["O", 0.0572, 0.1196, 0.7241], ["Ti", 0.7932, 0.8079, 0.8602], ["O", 0.4553, 0.4728, 0.9634], ["Ti", 0.1624, 0.5135, 0.8461], ["O", 0.6274, 0.3189, 0.7604], ["O", 0.5055, 0.8441, 0.9091], ["O", 0.4668, 0.0472, 0.7025], ["O", 0.4527, 0.3415, 0.7125], ["O", 0.8483, 0.5007, 0.6996], ["O", 0.6824, 0.3348, 0.6522], ["Ti", 0.8147, 0.8439, 0.6778], ["O", 0.2286, 0.0297, 0.9099], ["O", 0.8128, 0.1728, 0.6522], ["O", 0.8723, 0.5781, 0.7995], ["O", 0.0058, 0.3529, 0.6974], ["O", 0.9635, 0.8049, 0.8731], ["Ti", 0.442, 0.263, 0.7487], ["O", 0.6404, 0.6383, 0.852], ["Ti", 0.3125, 0.4353, 0.9328], ["O", 0.4571, 0.5572, 0.9079], ["O", 0.8356, 0.1786, 0.9626], ["O", 0.4259, 0.3767, 0.7762], ["Ti", 0.3089, 0.4483, 0.7914], ["O", 0.3686, 0.604, 0.7697], ["Ti", 0.8997, 0.7758, 0.7869], ["Ti", 0.1036, 0.751, 0.8668], ["O", 0.9077, 0.1131, 0.9058], ["Ti", 0.1645, 0.6361, 0.9393], ["O", 0.7083, 0.436, 0.8832], ["O", 0.3914, 0.2848, 0.8738], ["O", 0.8433, 0.683, 0.6528], ["Ti", 0.6077, 0.9951, 0.6856], ["O", 0.9125, 0.1414, 0.8191], ["Ti", 0.3206, 0.0146, 0.676], ["O", 0.8578, 0.329, 0.9174], ["O", 0.507, 0.8396, 0.7078], ["O", 0.3422, 0.1597, 0.964], ["Ti", 0.2822, 0.9767, 0.8097], ["Ti", 0.5672, 0.4449, 0.8629], ["O", 0.2492, 0.1293, 0.8239], ["O", 0.2167, 0.9847, 0.7127], ["O", 0.1319, 0.2689, 0.789], ["Ti", 0.0119, 0.2675, 0.9293], ["O", 0.7468, 0.1968, 0.8642], ["Ti", 0.0904, 0.6717, 0.7931], ["La", 0.3214, 0.8474, 0.7368], ["O", 0.9488, 0.8103, 0.7024], ["O", 0.3066, 0.4827, 0.8323], ["Ti", 0.0645, 0.0901, 0.8109], ["O", 0.9623, 0.9778, 0.6529], ["Ti", 0.3508, 0.0342, 0.9389], ["Ti", 0.8214, 0.3384, 0.6781], ["O", 0.6552, 0.8187, 0.962], ["Ti", 0.9403, 0.2864, 0.793], ["O", 0.2829, 0.8091, 0.7898], ["Ti", 0.8466, 0.382, 0.878], ["Ti", 0.5807, 0.7451, 0.9239], ["Ti", 0.4841, 0.5047, 0.6913], ["O", 0.0232, 0.3471, 0.8667], ["Ti", 0.9844, 0.6664, 0.684], ["O", 0.3849, 0.0812, 0.7687], ["O", 0.0974, 0.9863, 0.7793], ["O", 0.495, 0.4942, 0.6513], ["O", 0.5854, 0.983, 0.7647], ["O", 0.8619, 0.859, 0.7538], ["O", 0.3377, 0.1608, 0.6527], ["O", 0.5158, 0.0278, 0.9641], ["O", 0.7884, 0.9753, 0.7023], ["O", 0.2735, 0.9593, 0.8579], ["La", 0.5128, 0.9672, 0.8675], ["O", 0.0058, 0.0166, 0.9631], ["O", 0.7468, 0.7914, 0.9031], ["O", 0.6698, 0.3261, 0.9639], ["O", 0.7645, 0.2691, 0.8002], ["O", 0.7353, 0.9471, 0.8588], ["O", 0.907, 0.2313, 0.7546], ["O", 0.5882, 0.3874, 0.8263], ["O", 0.0458, 0.7373, 0.7597], ["O", 0.0163, 0.5277, 0.9643], ["O", 0.6883, 0.6345, 0.7818], ["O", 0.3127, 0.6574, 0.6514], ["O", 0.1208, 0.7266, 0.9083], ["O", 0.9938, 0.5089, 0.6525], ["Ti", 0.2341, 0.1129, 0.8706], ["Ti", 0.8947, 0.1358, 0.8641], ["O", 0.0552, 0.0953, 0.858], ["O", 0.0894, 0.8031, 0.8203], ["O", 0.4833, 0.9905, 0.6515], ["O", 0.1458, 0.6657, 0.6995], ["O", 0.17, 0.3679, 0.6524], ["Ti", 0.6818, 0.4656, 0.7915], ["La", 0.9654, 0.8438, 0.9286], ["La", 0.6145, 0.7745, 0.7479], ["O", 0.3274, 0.6631, 0.9623], ["O", 0.171, 0.8499, 0.6533], ["O", 0.3311, 0.5267, 0.7029], ["O", 0.1484, 0.3376, 0.965], ["O", 0.2596, 0.7029, 0.8562], ["O", 0.1604, 0.4855, 0.9193], ["Ti", 0.6823, 0.1987, 0.9405], ["O", 0.1859, 0.2684, 0.9147], ["O", 0.6457, 0.6682, 0.7024], ["O", 0.9852, 0.5551, 0.8576], ["O", 0.0835, 0.4884, 0.8047], ["Ti", 0.0491, 0.9572, 0.7342], ["Ti", 0.586, 0.1273, 0.7829], ["Ti", 0.1893, 0.5182, 0.6787], ["O", 0.203, 0.8513, 0.9619], ["O", 0.5252, 0.1242, 0.9141], ["O", 0.6641, 0.8416, 0.6524], ["O", 0.4804, 0.0495, 0.8183]]}, "structure_after_r2scan": {"lattice_angstrom": [[9.228, 5.328, 0.0], [-9.228, 5.328, 0.0], [0.0, 0.0, 44.532]], "sites_fractional": [["Si", 0.9975, 0.4999, 0.6148], ["Si", 0.167, 0.8355, 0.616], ["Si", 0.9928, 0.9958, 0.6162], ["Si", 0.1654, 0.3361, 0.6158], ["Si", 0.3292, 0.6627, 0.6155], ["Si", 0.3332, 0.1658, 0.6157], ["Si", 0.498, 0.4977, 0.6144], ["Si", 0.6636, 0.8332, 0.6154], ["Si", 0.4978, 0.9975, 0.6149], ["Si", 0.6666, 0.3309, 0.6156], ["Si", 0.8331, 0.6663, 0.6156], ["Si", 0.8311, 0.167, 0.6151], ["C", 0.1646, 0.6675, 0.6017], ["C", 0.3325, 0.9998, 0.6012], ["C", 0.1639, 0.1654, 0.6035], ["C", 0.3326, 0.4992, 0.6007], ["C", 0.4967, 0.8307, 0.6017], ["C", 0.4995, 0.3313, 0.6016], ["C", 0.6661, 0.6668, 0.6019], ["C", 0.8305, 0.9998, 0.6013], ["C", 0.6635, 0.1641, 0.6009], ["C", 0.8312, 0.4995, 0.6013], ["C", 0.9999, 0.8334, 0.6016], ["C", 0.9985, 0.3338, 0.6011], ["Si", 0.1661, 0.6669, 0.5591], ["Si", 0.3331, 0.9998, 0.5589], ["Si", 0.1659, 0.1663, 0.5597], ["Si", 0.3331, 0.4999, 0.5588], ["Si", 0.4995, 0.8327, 0.559], ["Si", 0.5, 0.3325, 0.559], ["Si", 0.6667, 0.6669, 0.5591], ["Si", 0.8328, 1.0, 0.559], ["Si", 0.6659, 0.166, 0.5589], ["Si", 0.8329, 0.4999, 0.5589], ["Si", 0.0002, 0.8333, 0.5592], ["Si", 0.9997, 0.3334, 0.5589], ["C", 0.1667, 0.5, 0.5448], ["C", 0.3333, 0.8333, 0.5448], ["C", 0.1667, 1.0, 0.5448], ["C", 0.3333, 0.3333, 0.5448], ["C", 0.5, 0.6667, 0.5448], ["C", 0.5, 0.1667, 0.5448], ["C", 0.6667, 0.5, 0.5448], ["C", 0.8333, 0.8333, 0.5448], ["C", 0.6667, 1.0, 0.5448], ["C", 0.8333, 0.3333, 0.5448], ["C", 0.0, 0.6667, 0.5448], ["C", 0.0, 0.1667, 0.5448], ["Si", 0.1667, 0.5, 0.5023], ["Si", 0.3333, 0.8333, 0.5023], ["Si", 0.1667, 1.0, 0.5023], ["Si", 0.3333, 0.3333, 0.5023], ["Si", 0.5, 0.6667, 0.5023], ["Si", 0.5, 0.1667, 0.5023], ["Si", 0.6667, 0.5, 0.5023], ["Si", 0.8333, 0.8333, 0.5023], ["Si", 0.6667, 1.0, 0.5023], ["Si", 0.8333, 0.3333, 0.5023], ["Si", 0.0, 0.6667, 0.5023], ["Si", 0.0, 0.1667, 0.5023], ["C", 0.1667, 0.6667, 0.4881], ["C", 0.3333, 0.0, 0.4881], ["C", 0.1667, 0.1667, 0.4881], ["C", 0.3333, 0.5, 0.4881], ["C", 0.5, 0.8333, 0.4881], ["C", 0.5, 0.3333, 0.4881], ["C", 0.6667, 0.6667, 0.4881], ["C", 0.8333, 0.0, 0.4881], ["C", 0.6667, 0.1667, 0.4881], ["C", 0.8333, 0.5, 0.4881], ["C", 0.0, 0.8333, 0.4881], ["C", 0.0, 0.3333, 0.4881], ["Si", 0.1667, 0.6667, 0.4457], ["Si", 0.3333, 0.0, 0.4457], ["Si", 0.1667, 0.1667, 0.4457], ["Si", 0.3333, 0.5, 0.4457], ["Si", 0.5, 0.8333, 0.4457], ["Si", 0.5, 0.3333, 0.4457], ["Si", 0.6667, 0.6667, 0.4457], ["Si", 0.8333, 0.0, 0.4457], ["Si", 0.6667, 0.1667, 0.4457], ["Si", 0.8333, 0.5, 0.4457], ["Si", 0.0, 0.8333, 0.4457], ["Si", 0.0, 0.3333, 0.4457], ["C", 1.0, 0.5, 0.4317], ["C", 0.1667, 0.8333, 0.4317], ["C", 0.0, 0.0, 0.4317], ["C", 0.1667, 0.3333, 0.4317], ["C", 0.3333, 0.6667, 0.4317], ["C", 0.3333, 0.1667, 0.4317], ["C", 0.5, 0.5, 0.4317], ["C", 0.6667, 0.8333, 0.4317], ["C", 0.5, 1.0, 0.4317], ["C", 0.6667, 0.3333, 0.4317], ["C", 0.8333, 0.6667, 0.4317], ["C", 0.8333, 0.1667, 0.4317], ["Si", 1.0, 0.5, 0.3892], ["Si", 0.1667, 0.8333, 0.3892], ["Si", 0.0, 0.0, 0.3892], ["Si", 0.1667, 0.3333, 0.3892], ["Si", 0.3333, 0.6667, 0.3892], ["Si", 0.3333, 0.1667, 0.3892], ["Si", 0.5, 0.5, 0.3892], ["Si", 0.6667, 0.8333, 0.3892], ["Si", 0.5, 1.0, 0.3892], ["Si", 0.6667, 0.3333, 0.3892], ["Si", 0.8333, 0.6667, 0.3892], ["Si", 0.8333, 0.1667, 0.3892], ["C", 0.1667, 0.6667, 0.3751], ["C", 0.3333, 0.0, 0.3751], ["C", 0.1667, 0.1667, 0.3751], ["C", 0.3333, 0.5, 0.3751], ["C", 0.5, 0.8333, 0.3751], ["C", 0.5, 0.3333, 0.3751], ["C", 0.6667, 0.6667, 0.3751], ["C", 0.8333, 0.0, 0.3751], ["C", 0.6667, 0.1667, 0.3751], ["C", 0.8333, 0.5, 0.3751], ["C", 0.0, 0.8333, 0.3751], ["C", 0.0, 0.3333, 0.3751], ["H", 0.1667, 0.6667, 0.351], ["H", 0.3333, 0.0, 0.351], ["H", 0.1667, 0.1667, 0.351], ["H", 0.3333, 0.5, 0.351], ["H", 0.5, 0.8333, 0.351], ["H", 0.5, 0.3333, 0.351], ["H", 0.6667, 0.6667, 0.351], ["H", 0.8333, 0.0, 0.351], ["H", 0.6667, 0.1667, 0.351], ["H", 0.8333, 0.5, 0.351], ["H", 0.0, 0.8333, 0.351], ["H", 0.0, 0.3333, 0.351], ["Si", 0.0031, 0.5032, 0.9998], ["Si", 0.1737, 0.8389, 0.0001], ["Si", 0.0016, 0.0024, 0.9998], ["Si", 0.167, 0.3348, 0.0009], ["Si", 0.334, 0.6695, 0.0007], ["Si", 0.3372, 0.1685, 0.0002], ["Si", 0.4977, 0.5033, 0.9984], ["Si", 0.6675, 0.8293, 0.9984], ["Si", 0.5041, 0.0022, 0.0016], ["Si", 0.6696, 0.3338, 0.0001], ["Si", 0.8321, 0.6648, 0.999], ["Si", 0.8339, 0.165, 0.0007], ["C", 0.1681, 0.6701, 0.0144], ["C", 0.3372, 0.0032, 0.0149], ["C", 0.1692, 0.1677, 0.0138], ["C", 0.333, 0.5018, 0.0142], ["C", 0.503, 0.8342, 0.0136], ["C", 0.5024, 0.337, 0.0127], ["C", 0.6661, 0.6646, 0.0137], ["C", 0.8337, 0.9983, 0.0136], ["C", 0.6698, 0.1684, 0.0149], ["C", 0.8352, 0.5004, 0.0135], ["C", 0.0023, 0.8349, 0.0126], ["C", 1.0, 0.3341, 0.014], ["Si", 0.1666, 0.6672, 0.0566], ["Si", 0.3337, 0.0004, 0.0569], ["Si", 0.1672, 0.1666, 0.0565], ["Si", 0.3334, 0.5003, 0.0565], ["Si", 0.5006, 0.8331, 0.0563], ["Si", 0.5007, 0.3345, 0.056], ["Si", 0.6661, 0.6659, 0.056], ["Si", 0.8329, 0.9991, 0.0563], ["Si", 0.6674, 0.1671, 0.0569], ["Si", 0.8335, 0.4999, 0.0562], ["Si", 0.0003, 0.8337, 0.0559], ["Si", 0.9997, 0.3335, 0.0565], ["C", 0.1667, 0.5, 0.0706], ["C", 0.3333, 0.8333, 0.0706], ["C", 0.1667, 1.0, 0.0706], ["C", 0.3333, 0.3333, 0.0706], ["C", 0.5, 0.6667, 0.0706], ["C", 0.5, 0.1667, 0.0706], ["C", 0.6667, 0.5, 0.0706], ["C", 0.8333, 0.8333, 0.0706], ["C", 0.6667, 1.0, 0.0706], ["C", 0.8333, 0.3333, 0.0706], ["C", 0.0, 0.6667, 0.0706], ["C", 0.0, 0.1667, 0.0706], ["Si", 0.1667, 0.5, 0.1131], ["Si", 0.3333, 0.8333, 0.1131], ["Si", 0.1667, 1.0, 0.1131], ["Si", 0.3333, 0.3333, 0.1131], ["Si", 0.5, 0.6667, 0.1131], ["Si", 0.5, 0.1667, 0.1131], ["Si", 0.6667, 0.5, 0.1131], ["Si", 0.8333, 0.8333, 0.1131], ["Si", 0.6667, 1.0, 0.1131], ["Si", 0.8333, 0.3333, 0.1131], ["Si", 0.0, 0.6667, 0.1131], ["Si", 0.0, 0.1667, 0.1131], ["C", 0.1667, 0.6667, 0.1272], ["C", 0.3333, 0.0, 0.1272], ["C", 0.1667, 0.1667, 0.1272], ["C", 0.3333, 0.5, 0.1272], ["C", 0.5, 0.8333, 0.1272], ["C", 0.5, 0.3333, 0.1272], ["C", 0.6667, 0.6667, 0.1272], ["C", 0.8333, 0.0, 0.1272], ["C", 0.6667, 0.1667, 0.1272], ["C", 0.8333, 0.5, 0.1272], ["C", 0.0, 0.8333, 0.1272], ["C", 0.0, 0.3333, 0.1272], ["Si", 0.1667, 0.6667, 0.1696], ["Si", 0.3333, 0.0, 0.1696], ["Si", 0.1667, 0.1667, 0.1696], ["Si", 0.3333, 0.5, 0.1696], ["Si", 0.5, 0.8333, 0.1696], ["Si", 0.5, 0.3333, 0.1696], ["Si", 0.6667, 0.6667, 0.1696], ["Si", 0.8333, 0.0, 0.1696], ["Si", 0.6667, 0.1667, 0.1696], ["Si", 0.8333, 0.5, 0.1696], ["Si", 0.0, 0.8333, 0.1696], ["Si", 0.0, 0.3333, 0.1696], ["C", 1.0, 0.5, 0.1836], ["C", 0.1667, 0.8333, 0.1836], ["C", 0.0, 0.0, 0.1836], ["C", 0.1667, 0.3333, 0.1836], ["C", 0.3333, 0.6667, 0.1836], ["C", 0.3333, 0.1667, 0.1836], ["C", 0.5, 0.5, 0.1836], ["C", 0.6667, 0.8333, 0.1836], ["C", 0.5, 1.0, 0.1836], ["C", 0.6667, 0.3333, 0.1836], ["C", 0.8333, 0.6667, 0.1836], ["C", 0.8333, 0.1667, 0.1836], ["Si", 1.0, 0.5, 0.2262], ["Si", 0.1667, 0.8333, 0.2262], ["Si", 0.0, 0.0, 0.2262], ["Si", 0.1667, 0.3333, 0.2262], ["Si", 0.3333, 0.6667, 0.2262], ["Si", 0.3333, 0.1667, 0.2262], ["Si", 0.5, 0.5, 0.2262], ["Si", 0.6667, 0.8333, 0.2262], ["Si", 0.5, 1.0, 0.2262], ["Si", 0.6667, 0.3333, 0.2262], ["Si", 0.8333, 0.6667, 0.2262], ["Si", 0.8333, 0.1667, 0.2262], ["C", 0.1667, 0.6667, 0.2403], ["C", 0.3333, 0.0, 0.2403], ["C", 0.1667, 0.1667, 0.2403], ["C", 0.3333, 0.5, 0.2403], ["C", 0.5, 0.8333, 0.2403], ["C", 0.5, 0.3333, 0.2403], ["C", 0.6667, 0.6667, 0.2403], ["C", 0.8333, 0.0, 0.2403], ["C", 0.6667, 0.1667, 0.2403], ["C", 0.8333, 0.5, 0.2403], ["C", 0.0, 0.8333, 0.2403], ["C", 0.0, 0.3333, 0.2403], ["H", 0.1667, 0.6667, 0.2644], ["H", 0.3333, 0.0, 0.2644], ["H", 0.1667, 0.1667, 0.2644], ["H", 0.3333, 0.5, 0.2644], ["H", 0.5, 0.8333, 0.2644], ["H", 0.5, 0.3333, 0.2644], ["H", 0.6667, 0.6667, 0.2644], ["H", 0.8333, 0.0, 0.2644], ["H", 0.6667, 0.1667, 0.2644], ["H", 0.8333, 0.5, 0.2644], ["H", 0.0, 0.8333, 0.2644], ["H", 0.0, 0.3333, 0.2644], ["O", 0.8924, 0.8258, 0.8173], ["O", 0.7369, 0.1666, 0.7042], ["Ti", 0.9165, 0.1686, 0.7163], ["O", 0.8309, 0.6619, 0.9629], ["O", 0.0505, 0.1034, 0.7219], ["Ti", 0.8028, 0.7604, 0.8601], ["O", 0.4786, 0.5086, 0.9615], ["Ti", 0.1747, 0.4689, 0.8454], ["O", 0.626, 0.2619, 0.7585], ["O", 0.5131, 0.7699, 0.91], ["O", 0.4688, 0.0327, 0.705], ["O", 0.4731, 0.3175, 0.7107], ["O", 0.8489, 0.4888, 0.6997], ["O", 0.6825, 0.3276, 0.6522], ["Ti", 0.8178, 0.8325, 0.6767], ["O", 0.2319, 0.002, 0.9095], ["O", 0.8237, 0.1745, 0.6515], ["O", 0.8702, 0.5355, 0.7985], ["O", 0.0071, 0.3427, 0.6978], ["O", 0.9797, 0.7688, 0.8734], ["Ti", 0.4416, 0.1986, 0.742], ["O", 0.6494, 0.5947, 0.8502], ["Ti", 0.3174, 0.4011, 0.9294], ["O", 0.4723, 0.495, 0.9059], ["O", 0.8318, 0.1581, 0.9633], ["O", 0.4103, 0.2992, 0.7705], ["Ti", 0.3199, 0.3874, 0.7904], ["O", 0.3728, 0.5417, 0.7695], ["Ti", 0.8909, 0.7287, 0.7822], ["Ti", 0.1165, 0.7078, 0.8665], ["O", 0.9016, 0.066, 0.9059], ["Ti", 0.1762, 0.602, 0.9375], ["O", 0.7028, 0.3808, 0.8767], ["O", 0.3854, 0.2396, 0.8706], ["O", 0.8425, 0.6755, 0.6526], ["Ti", 0.6069, 0.9728, 0.6865], ["O", 0.905, 0.0853, 0.8176], ["Ti", 0.3279, 0.0105, 0.6759], ["O", 0.8495, 0.3026, 0.9155], ["O", 0.5009, 0.8156, 0.7078], ["O", 0.3462, 0.1637, 0.9628], ["Ti", 0.3052, 0.9248, 0.8113], ["Ti", 0.5622, 0.3992, 0.8596], ["O", 0.2441, 0.062, 0.8222], ["O", 0.2367, 0.999, 0.7164], ["O", 0.131, 0.2264, 0.7905], ["Ti", 0.0125, 0.1608, 0.9371], ["O", 0.7479, 0.1403, 0.8646], ["Ti", 0.0883, 0.6279, 0.7935], ["La", 0.3127, 0.8188, 0.7361], ["O", 0.9623, 0.8045, 0.7006], ["O", 0.3132, 0.4333, 0.8316], ["Ti", 0.0607, 0.0386, 0.8099], ["O", 0.9617, 0.9701, 0.6527], ["Ti", 0.3554, 0.0266, 0.94], ["Ti", 0.8203, 0.3247, 0.6772], ["O", 0.6665, 0.8139, 0.9621], ["Ti", 0.9441, 0.2468, 0.7945], ["O", 0.2839, 0.7554, 0.7877], ["Ti", 0.8476, 0.3334, 0.876], ["Ti", 0.5965, 0.6863, 0.9282], ["Ti", 0.4878, 0.4795, 0.6906], ["O", 0.0216, 0.2989, 0.8631], ["Ti", 0.9836, 0.6495, 0.6832], ["O", 0.3913, 0.0283, 0.7722], ["O", 0.0834, 0.9541, 0.7756], ["O", 0.4941, 0.4845, 0.6508], ["O", 0.6036, 0.9498, 0.7645], ["O", 0.8509, 0.8173, 0.7511], ["O", 0.3403, 0.1548, 0.653], ["O", 0.5117, 0.0188, 0.9649], ["O", 0.7838, 0.9588, 0.702], ["O", 0.2924, 0.9172, 0.8592], ["La", 0.5189, 0.911, 0.8715], ["O", 0.0045, 0.0153, 0.9621], ["O", 0.757, 0.7371, 0.904], ["O", 0.6744, 0.3188, 0.963], ["O", 0.7686, 0.2341, 0.8019], ["O", 0.7428, 0.8948, 0.8591], ["O", 0.9142, 0.2143, 0.7552], ["O", 0.5742, 0.342, 0.8218], ["O", 0.0428, 0.7021, 0.7606], ["O", 0.0203, 0.516, 0.9629], ["O", 0.6831, 0.5795, 0.777], ["O", 0.3128, 0.6477, 0.6518], ["O", 0.1449, 0.7089, 0.9088], ["O", 0.9925, 0.5007, 0.6523], ["Ti", 0.2377, 0.063, 0.8677], ["Ti", 0.8974, 0.0893, 0.8631], ["O", 0.0588, 0.0508, 0.8572], ["O", 0.107, 0.7579, 0.822], ["O", 0.4858, 0.988, 0.6524], ["O", 0.1468, 0.6523, 0.6991], ["O", 0.1681, 0.3564, 0.652], ["Ti", 0.6826, 0.4145, 0.7882], ["La", 0.9831, 0.806, 0.9277], ["La", 0.6046, 0.7323, 0.7471], ["O", 0.3266, 0.6732, 0.9639], ["O", 0.1785, 0.8495, 0.6538], ["O", 0.3343, 0.502, 0.7021], ["O", 0.1593, 0.3279, 0.9642], ["O", 0.2714, 0.6594, 0.856], ["O", 0.2099, 0.4837, 0.915], ["Ti", 0.689, 0.1886, 0.9401], ["O", 0.1815, 0.2203, 0.9161], ["O", 0.6467, 0.6472, 0.7008], ["O", 0.9943, 0.5161, 0.8599], ["O", 0.0827, 0.4481, 0.806], ["Ti", 0.0475, 0.9452, 0.7329], ["Ti", 0.5941, 0.0843, 0.784], ["Ti", 0.1934, 0.5024, 0.6785], ["O", 0.199, 0.8591, 0.9628], ["O", 0.5283, 0.0954, 0.9143], ["O", 0.6649, 0.8376, 0.6526], ["O", 0.4965, 0.9881, 0.82]]}, "definitions": "The barrier for holes is the channel's valence edge less the insulator's, and that for electrons is the insulator's conduction edge less the channel's. By our own rule, the glass's valence edge passes over one filled level for every 20 anions, which in oxides usually puts it 0.2 to 0.7 eV under the highest, and with nitrogen can put it further. Its conduction edge passes over up to as many empty levels that are spread over fewer than ten atoms.", "run_times": ["r²SCAN and HSE06 on the channel's crystal (8 atoms): 8 s on 16 vCPUs (Intel Xeon).", "melt, quench and vibrations of the glass with PET-MAD, 6 runs (103 atoms): 2,881 to 3,139 s each on 4 vCPUs (AMD EPYC).", "r²SCAN relaxation of the glass in the DFT code, 6 runs (103 atoms): 162 to 531 s each on 16 vCPUs (AMD EPYC, Intel Xeon).", "levels of the glass in the DFT code, once with HSE06 and twice with dielectric-dependent PBE0, 6 runs (103 atoms): 287 to 853 s each on 16 vCPUs (AMD EPYC, Intel Xeon).", "melt and quench of the insulator on the channel with PET-MAD, 10 runs (283 atoms): 866 to 1,458 s each on 16 vCPUs (AMD EPYC, Intel Xeon).", "r²SCAN relaxation of the stack in the DFT code, 10 runs (379 atoms): 269 to 809 s each on 16 vCPUs (Intel Xeon)."]}